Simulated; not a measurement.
{"formula": "MgCu4", "space_group": "I4/m", "property": "optical response and colour of a metal", "method": {"name": "r²SCAN", "program": "dft", "known_error": "In our tests on 21 metals, its reflectance near 633 nm missed the measured one by 4 percentage points in the median, but by 19 to 28 in copper, TiN and AuAl₂, and in an earlier test by 38 in VN."}, "notes": ["The spectrum is that of independent particles, without local fields or spin–orbit coupling. The free electrons' damping isn't calculated, but taken as 0.1 eV. The transitions between bands are smeared by 0.1 eV, and their lifetimes, which would smooth peaks and dips, are left out.", "A reflectance is a flat surface's at normal incidence, and the colour is that of its mirror reflection in daylight. They and ε are means over polarisations. The film is free-standing and has that mean ε, and the sunlight is AM1.5G. The sphere is far smaller than the wavelength, and a value for a range is a mean over photon energy. The dip is the lowest clear local minimum from 390 to 750 nm, and its place is only rough.", "r²SCAN puts the filled d bands of Cu too high, so any transitions from them begin too low, in a true metal by some tenths of an eV.", "The lowest plasmon is taken as the first energy at which ε₁ rises through zero with an ε₂ under 2, or under 5 if that zero is sharp. The strongest peak of energy loss can lie far higher. Over 8 eV ε₁ often grazes zero, so the plasmon can be many eV wide, and another zero could have counted. Its energy hasn't been tested against measurement."], "values": {"unscreened_plasma_energy_of_free_electrons_eV": 8.36, "polarisation_of_plasmon_and_onset": "none, as they are those of the mean ε", "lowest_plasmon_eV": 10.19, "interband_onset_eV": null, "reflectance_percent": {"450 nm": 49, "550 nm": 69, "633 nm": 87, "650 nm": 89}, "permittivity_at_633_nm": {"ε1": -13, "ε2": 3.7}, "dip_in_reflectance": {"wavelength_nm": 420, "reflectance_percent": 40}, "interband_ε2": {"0.5 eV": 66, "0.75 eV": 40, "1 eV": 13, "1.25 eV": 6.5, "1.5 eV": 3.6, "2 eV": 3.1, "3 eV": 7.2, "5 eV": 5.3}, "plasmonic_quality_−ε1/ε2_at_633_nm": 3.5, "colour_CIELAB": {"L*": 87, "a*": 4, "b*": 19, "C*": 20}, "sunlight_absorbed_by_an_opaque_piece_percent": 19, "daylight_through_a_10_nm_film_percent": 50, "width_of_hyperbolic_range_eV": 0.0, "absorption_of_a_small_sphere_in_water_um2_per_um3": {"400 to 700 nm": 31, "700 to 1350 nm": 0.95}, "mean_interband_ε2_from_800_to_2500_nm": 24}, "structure": {"cell": {"a": 5.821, "c": 3.724}, "sites": [["Mg", "2a", 0, 0, 0], ["Cu", "8h", 0.1938, 0.4072, 0]], "relaxed_in": "r²SCAN", "starting_structure": "a calculated one from the Alexandria database"}, "ground_state": {"method": "r²SCAN", "program": "dft", "energy_above_hull_meV_per_atom": 53, "magnetic_order": "none"}, "notes_on_the_results": {"notes": ["The free electrons' plasma energy is 8.36 eV (8.4 across c and 8.3 along c). With the transitions between bands, the lowest plasmon lies at 10.19 eV, where the mean ε₁ rises through zero and ε₂, with the free electrons' part, is 1.5.", "Up to 8 eV, the mean ε₂ of the transitions between bands has local peaks of 70 at 0.6 eV and 9.5 at 3.3 eV. It is already over 1 at 0.3 eV, the lowest energy that is looked at, so no onset is given. A clear window, in which it stays under 1 just above the plasmon, is looked for only where the plasmon lies under 5 eV.", "Between 0.5 and 5 eV, a small sphere of it in water absorbs with its most prominent peak at 2.77 eV, where its cross-section for each volume is 50 μm² per μm³ and ε is −3.5 + 5.8i for the polarisation that absorbs most. By 5 eV that cross-section has risen further, to 100. The sphere's plasmon needs ε₁ near −3.5 and a small ε₂."]}, "run_times": {"this_property": ["r²SCAN single point with independent-particle optics (5 atoms, 1,215 k-points, 66 bands, k·p interpolation between the k-points): 59 s on 4 vCPUs (AMD EPYC)."]}}